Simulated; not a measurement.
{"formula": "Ca3ZnIn3", "space_group": "C2/m", "property": "electric field gradients and quadrupole couplings", "method": {"name": "r²SCAN", "program": "dft", "known_error": "In our tests on 74 crystals, 83 quadrupole couplings of various elements lay typically 10% from the measured ones, and within 25% four times in five, though small ones can be far off."}, "notes": ["The gradients are for atoms at rest. Vzz is the tensor's principal value of largest size. A coupling is the size of eQVzz/h, for the isotope's tabulated quadrupole moment Q (Stone, IAEA, INDC(NDS)-0833, 2021). A site's number counts its element's sites in the structure's order.", "Spin–orbit coupling is left out, which can move the gradients at and beside In. In our tests it moved some heavy elements' by next to nothing, and Bi's in Bi₂Se₃ by over half."], "caution": "Some of these results are doubtful; see the notes after them.", "values": {"sites": {"Ca1": {"Vzz_1e21_V_per_m2": 1.07, "asymmetry": 0.0, "isotope": "43Ca", "quadrupole_coupling_size_MHz": 1.06, "highest_NQR_line_MHz": 0.227}, "Ca2": {"Vzz_1e21_V_per_m2": -0.99, "asymmetry": 0.95, "isotope": "43Ca", "quadrupole_coupling_size_MHz": 0.98, "highest_NQR_line_MHz": 0.19}, "Ca3": {"Vzz_1e21_V_per_m2": 1.17, "asymmetry": 0.54, "isotope": "43Ca", "quadrupole_coupling_size_MHz": 1.16, "highest_NQR_line_MHz": 0.24}, "Zn": {"Vzz_1e21_V_per_m2": 4.06, "asymmetry": 0.14, "isotope": "67Zn", "quadrupole_coupling_size_MHz": 12.0, "highest_NQR_line_MHz": 3.58}, "In1": {"Vzz_1e21_V_per_m2": 10.2, "asymmetry": 0.7, "Vzz_axis": "at 80° to its shortest bond (to Zn)", "isotope": "115In", "quadrupole_coupling_size_MHz": 190, "highest_NQR_line_MHz": 30.4}, "In2": {"Vzz_1e21_V_per_m2": 6.56, "asymmetry": 0.27, "Vzz_axis": "along b", "isotope": "115In", "quadrupole_coupling_size_MHz": 122, "highest_NQR_line_MHz": 20.3}, "In3": {"Vzz_1e21_V_per_m2": 5.49, "asymmetry": 0.68, "Vzz_axis": "along b", "isotope": "115In", "quadrupole_coupling_size_MHz": 103, "highest_NQR_line_MHz": 16.4}}}, "structure": {"cell": {"a": 11.555, "b": 4.565, "c": 15.743, "beta": 109.4}, "sites": [["Ca", "4i", 0.035, 0, 0.3877], ["Ca", "4i", 0.1055, 0, 0.9203], ["Ca", "4i", 0.2451, 0, 0.2327], ["Zn", "4i", 0.2601, 0, 0.6089], ["In", "4i", 0.3587, 0, 0.4567], ["In", "4i", 0.3876, 0, 0.9219], ["In", "4i", 0.4668, 0, 0.7617]], "relaxed_in": "r²SCAN", "starting_structure": "a calculated one from the Alexandria database"}, "ground_state": {"method": "r²SCAN", "program": "dft", "energy_above_hull_meV_per_atom": 39, "magnetic_order": "none"}, "notes_on_the_results": {"notes": ["At In2, a coarser mesh of k-points changes the gradient by 6%.", "At In3, a coarser mesh of k-points changes the gradient by 8%.", "By Löwdin's projections, In1's p orbital along the axis of Vzz holds 0.84 electrons, and the two across it 0.99 each on average; In2's p orbital along the axis of Vzz holds 0.88 electrons, and the two across it 0.86 each on average; In3's p orbital along the axis of Vzz holds 0.90 electrons, and the two across it 0.93 each on average. These counts move charge from anions to cations, so they compare only between sites with like neighbours, and to about 0.03 electron. In our tests an imbalance of under 0.2 electron followed the gradient poorly.", "At Ca1, Ca2, Ca3 and Zn, a coarser mesh of k-points may change the gradient by up to a quarter, or by 0.04 × 10²¹ V/m² where it is small.", "Where the asymmetry is near 1, Vzz's sign and axis say little."]}, "run_times": {"this_property": ["r²SCAN single point with electric field gradients, 2 runs (14 atoms): 10 s (288 k-points) and 23 s (540 k-points) on 16 vCPUs (AMD EPYC).", "r²SCAN single point (14 atoms, 288 k-points): 49 s on 16 vCPUs (Intel Xeon).", "Together these used 22 vCPU-minutes."]}}